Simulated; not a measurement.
{"formula": "Tl2Ti(IO3)6", "space_group": "R-3", "property": "band gap under pressure", "method": {"name": "r²SCAN, from cells of slightly less and more volume with the shape and atoms relaxed, at 0 K", "program": "dft", "known_error": "In our tests of r²SCAN on nine mostly stiff crystals without moments, the gap's dE/d ln V was on average 1.0 eV from the measured one and its dE/dP 7 meV per GPa, though a soft crystal's error per GPa can be many times that."}, "notes": ["The slopes leave out spin–orbit coupling, which can change them.", "The remaining notes are on the crystal's structure and ground state.", "The gap in r²SCAN is typically 20 to 30% too narrow, by our tests."], "structure": {"cell": {"a": 11.468, "c": 11.441}, "sites": [["Tl", "6c", 0, 0, 0.3317], ["Ti", "3a", 0, 0, 0], ["I", "18f", 0.019, 0.4035, 0.7765], ["O", "18f", 0.0449, 0.5728, 0.361], ["O", "18f", 0.0571, 0.1542, 0.104], ["O", "18f", 0.0626, 0.5402, 0.1221]], "relaxed_in": "r²SCAN", "starting_structure": "a measured one from the Crystallography Open Database"}, "values": {"gap_slope_with_pressure_meV_per_GPa": -103, "gap_slope_with_log_volume_eV": 3.03, "least_direct_gap_slope_with_log_volume_eV": 3.03, "hydrostatic_bulk_modulus_GPa": 29.5}, "ground_state": {"method": "r²SCAN", "program": "dft", "energy_above_hull_meV_per_atom": 0, "band_gap_eV": 2.9, "band_gap_with_spin_orbit_eV": 2.87, "magnetic_order": "none"}, "notes_on_the_results": {"notes": ["With 2% less and more volume (steps of 0.02 in ln V), and the shape and atoms relaxed, the pressure changes by +0.63 and −0.55 GPa, which is a bulk modulus of 29.5 GPa. Each 1% of volume changes a by 0.28% and c by 0.45%.", "The r²SCAN gap changes by −63 meV when squeezed and by +58 meV when stretched, so dE/d ln V is 3.03 eV and dE/dP is −103.0 meV per GPa.", "The gap stays direct, so the least direct gap has nearly the same slope."]}, "run_times": {"this_property": ["r²SCAN relaxation in a fixed cell, 5 runs (27 atoms, 100 k-points): from 15 s (1 step) to 49 s (8 steps) on 16 vCPUs (AMD EPYC), summing to 2.4 min.", "r²SCAN single point with band energies, 3 runs (27 atoms, 3×3×3 k-mesh, bands at 30 k-points): 9 to 11 s each on 16 vCPUs (AMD EPYC), summing to 31 s.", "Together these used 46 vCPU-minutes."]}}